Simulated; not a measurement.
{"formula": "C16H11AgN4O3", "space_group": "P-1", "property": "electric field gradients and quadrupole couplings", "method": {"name": "r²SCAN+rVV10", "program": "dft", "known_error": "In our tests on 74 crystals, 83 quadrupole couplings of various elements lay typically 10% from the measured ones, and within 25% four times in five, though small ones can be far off."}, "notes": ["The gradients are for atoms at rest. Vzz is the tensor's principal value of largest size. A coupling is the size of eQVzz/h, for the isotope's tabulated quadrupole moment Q (Stone, IAEA, INDC(NDS)-0833, 2021). A site's number counts its element's sites in the structure's order.", "Our tests had no ²H, and no ¹⁴N in a molecule. Where water or a CH₃, NH₃ or NH₄ group turns, a measured coupling is an average, and can be far smaller.", "The remaining notes are on the crystal's structure and ground state.", "r²SCAN+rVV10 puts Cu's and Ag's filled d levels too high, so such a compound's gap is typically 0.6 to 1.1 eV too narrow, and can close."], "caution": "Some of these results are doubtful; see the notes after them.", "structure": {"cell": {"a": 7.199, "b": 7.305, "c": 14.756, "alpha": 76.96, "beta": 90.22, "gamma": 80.22}, "sites": [["Ag", "2i", 0.1475, 0.1024, 0.0514], ["C", "2i", -0.0051, 0.083, 0.7601], ["C", "2i", 0.05, 0.7544, 0.7881], ["C", "2i", 0.0717, 0.0991, 0.6735], ["C", "2i", 0.1271, 0.7565, 0.7024], ["C", "2i", 0.139, 0.9331, 0.6426], ["C", "2i", 0.2162, 0.9411, 0.5545], ["C", "2i", 0.2768, 0.4504, 0.4846], ["C", "2i", 0.2841, 0.9391, 0.4791], ["C", "2i", 0.2923, 0.4268, 0.3903], ["C", "2i", 0.3459, 0.2497, 0.874], ["C", "2i", 0.3579, 0.934, 0.3961], ["C", "2i", 0.3793, 0.9212, 0.9089], ["C", "2i", 0.433, 0.2522, 0.7907], ["C", "2i", 0.4238, 0.9274, 0.3207], ["C", "2i", 0.4726, 0.9093, 0.8282], ["C", "2i", 0.4952, 0.0785, 0.7654], ["O", "2i", 0.1207, 0.7225, 0.0723], ["O", "2i", 0.2711, 0.4945, 0.1815], ["O", "2i", 0.263, 0.4596, 0.0388], ["N", "2i", 0.0164, 0.0861, 0.1832], ["N", "2i", 0.2194, 0.5576, 0.0974], ["N", "2i", 0.2637, 0.4696, 0.56], ["N", "2i", 0.3144, 0.0878, 0.9314], ["H", "2i", 0.0406, 0.6209, 0.8363], ["H", "2i", 0.0596, 0.7924, 0.2132], ["H", "2i", 0.0812, 0.2381, 0.6305], ["H", "2i", 0.1766, 0.6251, 0.6808], ["H", "2i", 0.1851, 0.3486, 0.3739], ["H", "2i", 0.2989, 0.38, 0.8971], ["H", "2i", 0.4314, 0.3471, 0.3822], ["H", "2i", 0.3535, 0.7932, 0.9571], ["H", "2i", 0.2729, 0.5654, 0.3414], ["H", "2i", 0.4523, 0.3859, 0.7459], ["H", "2i", 0.4727, 0.2289, 0.1856]], "relaxed_in": "r²SCAN+rVV10", "starting_structure": "a measured one from the Crystallography Open Database"}, "values": {"sites": {"Ag": {"Vzz_1e21_V_per_m2": -20.8, "asymmetry": 0.19}, "C1": {"Vzz_1e21_V_per_m2": 3.27, "asymmetry": 0.89}, "C2": {"Vzz_1e21_V_per_m2": 3.02, "asymmetry": 0.81}, "C3": {"Vzz_1e21_V_per_m2": 2.96, "asymmetry": 0.26}, "C4": {"Vzz_1e21_V_per_m2": 2.93, "asymmetry": 0.28}, "C5": {"Vzz_1e21_V_per_m2": 2.65, "asymmetry": 0.76}, "C6": {"Vzz_1e21_V_per_m2": -2.3, "asymmetry": 0.12}, "C7": {"Vzz_1e21_V_per_m2": -3.99, "asymmetry": 0.05}, "C8": {"Vzz_1e21_V_per_m2": -1.56, "asymmetry": 0.35}, "C9": {"Vzz_1e21_V_per_m2": 2.0, "asymmetry": 0.06}, "C10": {"Vzz_1e21_V_per_m2": 2.96, "asymmetry": 0.88}, "C11": {"Vzz_1e21_V_per_m2": -1.52, "asymmetry": 0.35}, "C12": {"Vzz_1e21_V_per_m2": 3.19, "asymmetry": 0.85}, "C13": {"Vzz_1e21_V_per_m2": 2.89, "asymmetry": 0.23}, "C14": {"Vzz_1e21_V_per_m2": -2.36, "asymmetry": 0.01}, "C15": {"Vzz_1e21_V_per_m2": 3.27, "asymmetry": 0.32}, "C16": {"Vzz_1e21_V_per_m2": 2.57, "asymmetry": 0.8}, "O1": {"Vzz_1e21_V_per_m2": 22.0, "asymmetry": 0.82, "isotope": "17O", "quadrupole_coupling_size_MHz": 13.6, "highest_NQR_line_MHz": 3.71}, "O2": {"Vzz_1e21_V_per_m2": 21.5, "asymmetry": 0.86, "isotope": "17O", "quadrupole_coupling_size_MHz": 13.3, "highest_NQR_line_MHz": 3.6}, "O3": {"Vzz_1e21_V_per_m2": 21.3, "asymmetry": 0.94, "isotope": "17O", "quadrupole_coupling_size_MHz": 13.2, "highest_NQR_line_MHz": 3.53}, "N1": {"Vzz_1e21_V_per_m2": -6.48, "asymmetry": 0.22, "Vzz_axis": "at 59° to its shortest bond (to C)", "isotope": "14N", "quadrupole_coupling_size_MHz": 3.2, "highest_NQR_line_MHz": 2.58}, "N2": {"Vzz_1e21_V_per_m2": -0.42, "asymmetry": 0.61, "Vzz_axis": "at 87° to its shortest bond (to O)", "isotope": "14N", "quadrupole_coupling_size_MHz": 0.206, "highest_NQR_line_MHz": 0.186}, "N3": {"Vzz_1e21_V_per_m2": -7.66, "asymmetry": 0.01, "Vzz_axis": "towards a neighbouring C", "isotope": "14N", "quadrupole_coupling_size_MHz": 3.78, "highest_NQR_line_MHz": 2.85}, "N4": {"Vzz_1e21_V_per_m2": -6.46, "asymmetry": 0.2, "Vzz_axis": "at 59° to its shortest bond (to C)", "isotope": "14N", "quadrupole_coupling_size_MHz": 3.19, "highest_NQR_line_MHz": 2.55}, "H1": {"Vzz_1e21_V_per_m2": 2.85, "asymmetry": 0.08, "isotope": "2H", "quadrupole_coupling_size_MHz": 0.197, "highest_NQR_line_MHz": 0.152}, "H2": {"Vzz_1e21_V_per_m2": 2.63, "asymmetry": 0.07, "isotope": "2H", "quadrupole_coupling_size_MHz": 0.182, "highest_NQR_line_MHz": 0.139}, "H3": {"Vzz_1e21_V_per_m2": 2.8, "asymmetry": 0.07, "isotope": "2H", "quadrupole_coupling_size_MHz": 0.194, "highest_NQR_line_MHz": 0.149}, "H4": {"Vzz_1e21_V_per_m2": 2.75, "asymmetry": 0.05, "isotope": "2H", "quadrupole_coupling_size_MHz": 0.19, "highest_NQR_line_MHz": 0.145}, "H5": {"Vzz_1e21_V_per_m2": 2.78, "asymmetry": 0.03, "isotope": "2H", "quadrupole_coupling_size_MHz": 0.192, "highest_NQR_line_MHz": 0.145}, "H6": {"Vzz_1e21_V_per_m2": 2.75, "asymmetry": 0.08, "isotope": "2H", "quadrupole_coupling_size_MHz": 0.19, "highest_NQR_line_MHz": 0.146}, "H7": {"Vzz_1e21_V_per_m2": 2.77, "asymmetry": 0.04, "isotope": "2H", "quadrupole_coupling_size_MHz": 0.192, "highest_NQR_line_MHz": 0.145}, "H8": {"Vzz_1e21_V_per_m2": 2.76, "asymmetry": 0.07, "isotope": "2H", "quadrupole_coupling_size_MHz": 0.191, "highest_NQR_line_MHz": 0.146}, "H9": {"Vzz_1e21_V_per_m2": 2.79, "asymmetry": 0.02, "isotope": "2H", "quadrupole_coupling_size_MHz": 0.193, "highest_NQR_line_MHz": 0.145}, "H10": {"Vzz_1e21_V_per_m2": 2.92, "asymmetry": 0.08, "isotope": "2H", "quadrupole_coupling_size_MHz": 0.202, "highest_NQR_line_MHz": 0.156}, "H11": {"Vzz_1e21_V_per_m2": 2.68, "asymmetry": 0.07, "isotope": "2H", "quadrupole_coupling_size_MHz": 0.185, "highest_NQR_line_MHz": 0.142}}}, "ground_state": {"method": "r²SCAN+rVV10", "program": "dft", "energy_above_hull_meV_per_atom": 468, "magnetic_order": "none"}, "notes_on_the_results": {"notes": ["By Löwdin's projections, N1's p orbital along the axis of Vzz holds 1.55 electrons, and the two across it 1.19 each on average; N3's p orbital along the axis of Vzz holds 1.50 electrons, and the two across it 1.13 each on average; N4's p orbital along the axis of Vzz holds 1.55 electrons, and the two across it 1.19 each on average. These counts move charge from anions to cations, so they compare only between sites with like neighbours, and to about 0.03 electron. In our tests such counts followed large changes of a gradient, but not always those of about 10%.", "Where the asymmetry is near 1, Vzz's sign and axis say little.", "The remaining notes are on the crystal's structure and ground state.", "Its volume ends 9% smaller than in the measured structure from which it began. The calculation leaves out thermal and zero-point expansion."]}, "run_times": {"this_property": ["r²SCAN+rVV10 single point with electric field gradients (70 atoms, 60 k-points): 42 s on 16 vCPUs (AMD EPYC).", "r²SCAN+rVV10 single point (70 atoms, 60 k-points): 59 s on 16 vCPUs (AMD EPYC).", "Together these used 27 vCPU-minutes."]}}